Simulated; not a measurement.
{"formula": "Sr3Po2Se", "space_group": "P-3m1", "property": "effective masses", "method": {"name": "r²SCAN+rVV10 without spin–orbit coupling or phonons, as the bare bands' conductivity masses, averaged over each edge's carriers at 300 K", "program": "The DFT code and BoltzTraP2 26.3.1", "known_error": "Without spin–orbit coupling, masses in compounds of Tl, Pb, Bi, Po or At can be far off, and in our tests on two lead chalcogenides were about four times the measured ones or more."}, "notes": ["A carrier's mass is the harmonic mean over directions.", "The distance to the next band is the least at one k-point, among the states within 0.1 eV of the edge.", "Spin–orbit coupling on its heavy atoms can change the masses markedly.", "Spin–orbit coupling splits a degenerate valence top, and can make the holes' density-of-states mass lighter.", "The remaining notes are on the crystal's structure and ground state.", "Nearly all the compounds of Po from which the hull is built are copies of like elements' compounds, so a missing competing phase is likelier than usual.", "Without spin–orbit coupling, the gap in r²SCAN+rVV10 of a compound of Pb, Bi or Po can be far wider than the real one, as it is in PbTe and Bi₂Te₃.", "With spin–orbit coupling a gap in r²SCAN+rVV10 is usually too narrow, so it needn't be nearer the real one than the gap without."], "structure": {"cell": {"a": 4.672, "c": 11.507}, "sites": [["Sr", "1a", 0, 0, 0], ["Sr", "2d", "1/3", "2/3", 0.3511], ["Po", "2d", "1/3", "2/3", 0.8247], ["Se", "1b", 0, 0, 0.5]], "relaxed_in": "r²SCAN+rVV10", "starting_structure": "a guess, made by putting other elements into another crystal's structure, with its cell estimated from like compounds, by learned potentials and a fit to DFT's volumes"}, "values": {"electron_mass_mₑ": 0.37, "electron_masses_by_direction_mₑ": {"in the ab plane": 0.37, "along c": 0.38}, "electron_density_of_states_mass_mₑ": 0.94, "effective_density_of_conduction_states_at_300_K_per_cm3": 2.3e+19, "conduction_bottom_at": "M", "distance_to_the_next_conduction_band_eV": 1.31, "hole_mass_mₑ": 0.6, "hole_masses_by_direction_mₑ": {"in the ab plane": 0.5, "along c": 1.1}, "hole_density_of_states_mass_mₑ": 0.97, "effective_density_of_valence_states_at_300_K_per_cm3": 2.4e+19, "valence_top_at": "Γ", "distance_to_the_next_valence_band_eV": 0.0}, "ground_state": {"method": "r²SCAN+rVV10", "program": "dft", "energy_above_hull_meV_per_atom": 26, "magnetic_order": "none"}, "notes_on_the_results": {"notes": ["Two bands meet at the valence top, to within 5 meV."]}, "run_times": {"this_property": ["r²SCAN+rVV10 single point with band energies (6 atoms, 50 k-points, bands at 31 k-points): 23 s on 4 vCPUs (Intel Xeon).", "r²SCAN+rVV10 single point with band energies, 5 runs (6 atoms, 50 k-points): from 5 s (bands at 159 k-points) to 21 s (bands at 251 k-points) on 16 vCPUs, summing to 60 s.", "BoltzTraP2, band interpolation and Boltzmann transport (6 atoms, 4 bands, 651 irreducible k-points): 14 s on 4 vCPUs (Intel Xeon).", "Together these used 18 vCPU-minutes."]}}